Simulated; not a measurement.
{"material": "amorphous SiO₂/largely crystalline HfO₂ with an oxide layer of 75% Ta and 25% Sn", "family": "dipole layers between amorphous silica and largely crystalline hafnia", "design": {"dopant": "Ta", "codopant": "Sn", "share": 25}, "added_cations_1e14_per_cm2": {"Sn": 1.81, "Ta": 5.44}, "method": "Learned potentials made this structure. NEP89 quenched the two films, and PET-MAD relaxed them, and then, with every mass set to 25 u, melted the middle of the stack at 5000 K, held it at 3200 K for 4.5 ps, cooled it to 1400 K in 9 ps and then to 100 K, and relaxed it. r²SCAN at 500 eV (PAW, Γ point, dipole correction) then relaxed it for up to 12 steps, towards 0.12 eV/Å. Atoms tagged 0 stayed where the potentials put them, and those tagged 2 moved as one body. The undoped stacks' and crystalline oxides' values were calculated beforehand in the DFT code, with the same PAW files. A threshold shift is the vacuum step of a blank, which is the same stack with a layer of HfO₂, less this stack's.", "check_against_measurements": "This method missed its check: for six elements, differences between mean shifts were 0.32 V off, where 0.25 was allowed and predicting no change gives 0.44. That supports a large change's direction, and not its size. The other quantities are unchecked. No measured shift was compared for Sn.", "limits": "There is no silicon channel, gate metal or fixed charge, and the layer was put at the interface by hand. The potentials have no explicit long-range electrostatics. PET-MAD's energies favour large dipoles more than r²SCAN's do, so it probably exaggerates differences between layers. The slab's free faces can set its gap. The melt's height is fixed by an assumed volume for each oxide, which the added thickness mostly repeats.", "note": "This is one small glass. Its step scatters from glass to glass by 0.6 to 1.2 V, depending on the layer, so only the mean of many is a prediction. A state's shares are as the DFT code divides it among the atoms, and another division would give other shares.", "zero_of_the_shifts": "The blank only adds HfO₂ to HfO₂, which should shift nothing, yet its vacuum step lies 0.26 ± 0.05 V from that of the stack with no layer, for an unknown cause. So the zero of these shifts is unsure by about that much, and those from the blank were mostly more negative than the measured ones. This layer's mean shift is negative from the blank and positive from the stack with no layer, so the calculation doesn't show which way it moves a threshold.", "threshold_shift_of_all_cells_V": {"mean": -0.155, "standard_error": 0.073, "cells": 118, "mean_from_the_stack_with_no_layer": 0.145}, "r2SCAN": {"vacuum_step_hafnia_less_silica_eV": -0.801, "slab_gap_eV": 3.097, "highest_filled_state_shares": {"O": 0.95, "Si": 0.0, "Hf": 0.05, "Sn": 0.0, "Ta": 0.0}, "lowest_empty_state_shares": {"O": 0.52, "Si": 0.01, "Hf": 0.03, "Sn": 0.29, "Ta": 0.15}, "threshold_shift_V": -0.489, "largest_force_left_eV_per_angstrom": 0.581, "dopants": {"Sn": {"effective_coordination_number": 4.83, "oxygen_bond_angstrom": 2.009, "share_of_its_oxygens_on_Si": 0.11, "share_of_its_oxygens_on_Hf": 0.33}, "Ta": {"effective_coordination_number": 5.11, "oxygen_bond_angstrom": 1.942, "share_of_its_oxygens_on_Si": 0.04, "share_of_its_oxygens_on_Hf": 0.69}}, "Si_O_Si_bridges": 47, "oxygens_on_one_Si": 2, "O_O_bonds": 0}, "structure_from_the_learned_potentials": {"cell_angstrom": [10.5, 10.5, 30.0], "elements": "O Si O Si O O O Si Si Si Si O O O O O O O Si O O O O O O O O Si Si O O O Si Si Si Si O O O O O Si O Si Si O O Si O O O Si Si Si O O Si O O O O O O O O O O Si Si O O Si O O O Hf Hf O O O O Hf Hf O O Hf O O O Hf Hf O Hf O O O O O O Hf Hf Hf O Hf Hf O O O O O O O O O Hf Hf Hf O O O O Hf Hf O O O Hf O O Hf O Hf Hf O Hf O O O O Hf O O O O O O O O Sn Sn O Ta O O O O O Ta O O Ta O O Ta Ta Ta O O O O O", "tags": "000111001000100001110011001000101100001100001110000111111100111110111110122111221122221221111121112222111211111111122221222222111121212122122222111111111111111111111111111", "positions_angstrom": [[5.39, 8.342, 5.952], [2.246, 3.444, 6.036], [2.34, 6.485, 8.02], [2.295, 8.947, 11.66], [9.148, 5.254, 10.803], [6.177, 9.154, 12.72], [1.194, 2.421, 5.318], [0.856, 8.887, 6.534], [7.844, 4.574, 10.162], [4.861, 2.137, 6.651], [2.404, 6.354, 6.391], [0.125, 1.775, 7.644], [9.721, 9.254, 10.374], [1.341, 10.381, 6.097], [5.27, 7.155, 8.268], [6.27, 3.005, 6.662], [5.158, 4.375, 8.511], [3.383, 3.887, 10.358], [1.59, 1.265, 11.251], [5.11, 6.592, 12.498], [3.773, 2.955, 5.744], [7.704, 4.504, 8.546], [8.703, 9.887, 12.745], [3.138, 4.49, 13.2], [3.962, 6.274, 6.022], [1.108, 8.76, 8.132], [2.353, 8.028, 10.326], [6.443, 4.4, 7.515], [5.823, 9.786, 6.566], [7.312, 9.922, 5.977], [7.384, 10.356, 10.54], [1.628, 7.661, 5.796], [6.248, 5.452, 12.315], [6.429, 2.617, 11.671], [0.986, 2.712, 8.624], [5.941, 8.342, 9.123], [6.418, 5.698, 6.523], [5.719, 9.681, 8.195], [2.574, 10.499, 11.3], [0.818, 8.879, 12.377], [4.353, 1.982, 8.202], [0.433, 1.247, 6.14], [5.031, 0.62, 6.092], [8.786, 10.09, 6.53], [10.067, 9.802, 11.87], [5.164, 8.405, 10.517], [3.526, 8.539, 12.614], [1.553, 7.498, 9.034], [9.752, 8.802, 6.267], [9.444, 0.815, 5.678], [1.853, 4.984, 5.701], [2.535, 3.979, 11.764], [0.153, 5.178, 10.274], [5.02, 8.167, 12.106], [0.093, 6.613, 16.488], [1.266, 4.94, 11.428], [7.221, 10.285, 12.168], [5.348, 2.335, 10.509], [0.121, 3.906, 9.271], [8.699, 10.322, 8.145], [7.558, 8.156, 9.242], [6.622, 5.481, 10.738], [6.738, 1.294, 12.564], [0.333, 6.599, 9.555], [1.632, 1.769, 9.731], [2.088, 3.343, 7.635], [9.427, 2.624, 16.079], [8.377, 9.54, 9.52], [4.5, 3.145, 9.378], [7.756, 3.106, 10.869], [5.911, 3.859, 12.632], [5.295, 6.881, 6.666], [3.611, 0.392, 20.402], [7.81, 0.57, 24.677], [7.481, 9.32, 22.864], [4.895, 5.851, 20.591], [7.3, 2.665, 16.138], [0.581, 7.573, 20.902], [10.25, 0.575, 24.627], [4.953, 9.327, 22.668], [8.233, 6.354, 20.254], [10.038, 2.297, 20.578], [1.119, 4.07, 23.153], [2.559, 4.069, 24.679], [5.0, 7.575, 24.626], [8.955, 5.821, 24.253], [8.841, 2.388, 18.843], [7.809, 4.07, 24.682], [2.232, 2.32, 22.865], [4.601, 1.577, 17.12], [2.156, 0.674, 18.919], [1.015, 4.301, 15.45], [2.106, 7.494, 19.265], [6.716, 2.409, 19.961], [2.56, 0.57, 24.679], [6.079, 0.464, 21.12], [3.691, 5.233, 16.261], [9.58, 0.066, 18.706], [7.482, 2.322, 22.866], [3.704, 5.82, 24.254], [3.705, 9.319, 24.253], [6.369, 4.072, 23.154], [0.954, 4.129, 21.08], [7.508, 4.17, 19.334], [10.134, 9.497, 20.428], [2.232, 9.32, 22.865], [3.732, 3.982, 20.907], [5.426, 8.155, 18.481], [8.942, 3.99, 20.84], [9.363, 8.07, 18.702], [1.3, 9.32, 19.081], [6.247, 4.453, 20.998], [3.29, 2.543, 15.75], [7.711, 7.276, 17.148], [4.806, 2.086, 20.545], [1.118, 0.571, 23.154], [8.955, 2.321, 24.255], [10.25, 4.076, 24.623], [10.204, 2.328, 22.669], [1.143, 5.706, 19.104], [7.81, 7.57, 24.678], [1.119, 7.571, 23.151], [8.955, 9.32, 24.253], [2.559, 7.569, 24.677], [10.203, 9.33, 22.667], [10.203, 5.829, 22.668], [5.084, 9.362, 20.309], [8.77, 0.663, 20.874], [6.097, 7.546, 20.943], [10.108, 5.661, 20.491], [2.232, 5.819, 22.864], [2.35, 4.055, 19.531], [6.369, 7.571, 23.153], [3.644, 5.693, 18.925], [6.368, 0.57, 23.152], [6.173, 5.832, 18.756], [7.482, 5.82, 22.867], [10.25, 7.576, 24.624], [3.573, 7.811, 20.515], [3.704, 2.32, 24.255], [4.954, 2.326, 22.67], [4.999, 4.075, 24.626], [5.0, 0.572, 24.625], [4.953, 5.829, 22.669], [0.115, 0.828, 11.742], [9.249, 4.919, 18.366], [7.761, 0.899, 17.168], [2.075, 2.478, 12.185], [7.274, 6.519, 15.139], [9.895, 4.658, 16.531], [5.793, 1.695, 15.492], [2.815, 4.146, 15.087], [3.395, 0.128, 17.483], [7.429, 5.912, 13.286], [0.854, 0.529, 20.96], [1.103, 1.314, 17.209], [5.476, 6.98, 15.744], [9.853, 0.944, 17.038], [8.02, 4.727, 15.708], [6.336, 3.34, 17.632], [9.499, 8.066, 16.688], [8.664, 7.88, 14.992], [3.014, 7.702, 17.425], [7.375, 7.524, 19.069], [7.561, 0.808, 19.244], [4.56, 6.732, 17.388], [10.084, 9.795, 16.126], [3.661, 2.536, 18.761], [7.359, 9.337, 19.672], [5.649, 0.566, 18.692], [1.141, 2.462, 19.316]]}, "structure_after_r2SCAN": {"cell_angstrom": [10.5, 10.5, 30.0], "elements": "O Si O Si O O O Si Si Si Si O O O O O O O Si O O O O O O O O Si Si O O O Si Si Si Si O O O O O Si O Si Si O O Si O O O Si Si Si O O Si O O O O O O O O O O Si Si O O Si O O O Hf Hf O O O O Hf Hf O O Hf O O O Hf Hf O Hf O O O O O O Hf Hf Hf O Hf Hf O O O O O O O O O Hf Hf Hf O O O O Hf Hf O O O Hf O O Hf O Hf Hf O Hf O O O O Hf O O O O O O O O Sn Sn O Ta O O O O O Ta O O Ta O O Ta Ta Ta O O O O O", "tags": "000111001000100001110011001000101100001100001110000111111100111110111110122111221122221221111121112222111211111111122221222222111121212122122222111111111111111111111111111", "positions_angstrom": [[5.39, 8.342, 5.952], [2.246, 3.444, 6.036], [2.34, 6.485, 8.02], [2.38, 8.959, 11.623], [9.146, 5.259, 10.762], [6.218, 9.23, 12.722], [1.194, 2.421, 5.318], [0.856, 8.887, 6.534], [7.834, 4.584, 10.153], [4.861, 2.137, 6.651], [2.404, 6.354, 6.391], [0.125, 1.775, 7.644], [9.738, 9.278, 10.365], [1.341, 10.381, 6.097], [5.27, 7.155, 8.268], [6.27, 3.005, 6.662], [5.158, 4.375, 8.511], [3.283, 3.923, 10.228], [1.672, 1.28, 11.246], [5.371, 6.665, 12.654], [3.773, 2.955, 5.744], [7.704, 4.504, 8.546], [8.746, 9.964, 12.713], [3.362, 4.584, 13.005], [3.962, 6.274, 6.022], [1.108, 8.76, 8.132], [2.412, 8.056, 10.276], [6.443, 4.4, 7.515], [5.823, 9.786, 6.566], [7.312, 9.922, 5.977], [7.402, 10.376, 10.524], [1.628, 7.661, 5.796], [6.418, 5.486, 12.34], [6.386, 2.666, 11.696], [0.986, 2.712, 8.624], [5.941, 8.342, 9.123], [6.418, 5.698, 6.523], [5.719, 9.681, 8.195], [2.676, 10.524, 11.31], [0.896, 8.903, 12.298], [4.353, 1.982, 8.202], [0.433, 1.247, 6.14], [5.031, 0.62, 6.092], [8.786, 10.09, 6.53], [10.123, 9.824, 11.855], [5.222, 8.353, 10.548], [3.586, 8.479, 12.585], [1.553, 7.498, 9.034], [9.752, 8.802, 6.267], [9.444, 0.815, 5.678], [1.853, 4.984, 5.701], [2.58, 4.02, 11.717], [0.163, 5.17, 10.285], [5.118, 8.183, 12.152], [1.521, 6.713, 15.691], [1.248, 4.924, 11.458], [7.251, 10.345, 12.153], [5.266, 2.446, 10.562], [0.121, 3.906, 9.271], [8.699, 10.322, 8.145], [7.564, 8.166, 9.23], [6.612, 5.489, 10.733], [6.664, 1.31, 12.494], [0.355, 6.601, 9.589], [1.643, 1.755, 9.715], [2.088, 3.343, 7.635], [11.028, 2.797, 15.544], [8.386, 9.546, 9.522], [4.456, 3.17, 9.355], [7.716, 3.137, 10.894], [5.935, 3.927, 12.716], [5.295, 6.881, 6.666], [5.12, 0.573, 19.802], [9.352, 0.792, 24.077], [9.024, 9.542, 22.264], [6.398, 6.077, 19.986], [8.886, 2.859, 15.595], [2.097, 7.803, 20.299], [11.792, 0.797, 24.026], [6.495, 9.549, 22.068], [9.84, 6.764, 19.742], [11.578, 2.534, 19.97], [2.661, 4.292, 22.553], [4.101, 4.291, 24.079], [6.542, 7.797, 24.026], [10.497, 6.043, 23.653], [10.294, 2.659, 18.335], [9.352, 4.292, 24.081], [3.774, 2.542, 22.265], [6.179, 1.693, 16.549], [3.679, 0.862, 18.265], [2.878, 4.314, 15.99], [3.602, 7.689, 18.707], [8.156, 2.621, 19.396], [4.102, 0.792, 24.079], [7.621, 0.66, 20.512], [5.463, 5.372, 15.611], [11.211, 0.352, 18.124], [9.024, 2.544, 22.266], [5.246, 6.042, 23.654], [5.247, 9.541, 23.653], [7.911, 4.294, 22.554], [2.496, 4.298, 20.44], [8.979, 4.356, 18.81], [11.688, 9.741, 19.845], [3.774, 9.542, 22.264], [5.236, 4.176, 20.214], [6.916, 8.366, 17.921], [10.45, 4.231, 20.298], [10.841, 8.313, 17.891], [2.842, 9.522, 18.525], [7.773, 4.705, 20.439], [4.884, 2.603, 15.13], [9.17, 7.32, 16.533], [6.258, 2.272, 19.963], [2.66, 0.793, 22.553], [10.498, 2.543, 23.654], [11.792, 4.298, 24.023], [11.746, 2.55, 22.069], [2.608, 5.925, 18.505], [9.352, 7.792, 24.078], [2.662, 7.793, 22.551], [10.497, 9.542, 23.653], [4.101, 7.791, 24.077], [11.746, 9.552, 22.067], [11.745, 6.051, 22.068], [6.601, 9.56, 19.735], [10.304, 0.88, 20.287], [7.623, 7.772, 20.35], [11.617, 5.87, 19.93], [3.774, 6.041, 22.264], [3.836, 4.251, 18.82], [7.911, 7.793, 22.553], [5.121, 5.928, 18.311], [7.911, 0.792, 22.552], [7.701, 6.046, 18.228], [9.024, 6.042, 22.267], [11.793, 7.798, 24.024], [5.087, 7.986, 19.945], [5.247, 2.542, 23.655], [6.496, 2.548, 22.07], [6.542, 4.297, 24.026], [6.542, 0.794, 24.025], [6.495, 6.051, 22.069], [0.199, 0.843, 11.755], [10.664, 5.189, 17.852], [9.341, 1.098, 16.647], [2.163, 2.509, 12.152], [8.543, 6.559, 14.66], [11.433, 4.806, 16.106], [7.434, 1.824, 14.959], [4.282, 4.241, 14.739], [4.975, 0.247, 16.912], [7.793, 5.669, 13.096], [2.388, 0.771, 20.37], [2.678, 1.283, 16.484], [6.892, 7.461, 15.21], [11.407, 1.02, 16.371], [9.614, 4.871, 15.087], [7.888, 3.55, 17.048], [10.882, 8.146, 15.89], [9.944, 7.843, 14.25], [4.406, 7.9, 16.797], [8.918, 7.74, 18.462], [9.086, 1.042, 18.689], [5.992, 7.028, 16.791], [11.423, 9.906, 15.368], [5.165, 2.689, 18.116], [8.926, 9.552, 19.041], [7.193, 0.739, 18.115], [2.614, 2.655, 18.598]]}, "run_times": ["melt and quench of 2 cells with the learned potential PET-MAD, 64 runs (171 atoms): 2,475 to 5,397 s each on 4 vCPUs (AMD EPYC, Intel Xeon).", "r²SCAN relaxation, 128 runs (171 atoms): 139 to 2,448 s each on 16 vCPUs (AMD EPYC, Intel Xeon).", "HSE06 single point, 4 runs (171 atoms): 484 to 1,053 s each on 16 vCPUs (AMD EPYC, Intel Xeon)."]}